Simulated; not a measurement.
{"material": "amorphous SiO₂/largely crystalline HfO₂ with an oxide layer of 75% Be and 25% Ce", "family": "dipole layers between amorphous silica and largely crystalline hafnia", "design": {"dopant": "Be", "codopant": "Ce", "share": 25}, "added_cations_1e14_per_cm2": {"Be": 5.44, "Ce": 1.81}, "method": "Learned potentials made this structure. NEP89 quenched the two films, and PET-MAD relaxed them, and then, with every mass set to 25 u, melted the middle of the stack at 5000 K, held it at 3200 K for 4.5 ps, cooled it to 1400 K in 9 ps and then to 100 K, and relaxed it. r²SCAN at 500 eV (PAW, Γ point, dipole correction) then relaxed it for up to 12 steps, towards 0.12 eV/Å. Atoms tagged 0 stayed where the potentials put them, and those tagged 2 moved as one body. The undoped stacks' and crystalline oxides' values were calculated beforehand in the DFT code, with the same PAW files. A threshold shift is the vacuum step of a blank, which is the same stack with a layer of HfO₂, less this stack's.", "check_against_measurements": "This method missed its check: for six elements, differences between mean shifts were 0.32 V off, where 0.25 was allowed and predicting no change gives 0.44. That supports a large change's direction, and not its size. The other quantities are unchecked. No measured shift was compared for Be. No measured shift was compared for Ce.", "limits": "There is no silicon channel, gate metal or fixed charge, and the layer was put at the interface by hand. The potentials have no explicit long-range electrostatics. PET-MAD's energies favour large dipoles more than r²SCAN's do, so it probably exaggerates differences between layers. The slab's free faces can set its gap. The melt's height is fixed by an assumed volume for each oxide, which the added thickness mostly repeats.", "note": "This is one small glass. Its step scatters from glass to glass by 0.6 to 1.2 V, depending on the layer, so only the mean of many is a prediction. A state's shares are as the DFT code divides it among the atoms, and another division would give other shares.", "zero_of_the_shifts": "The blank only adds HfO₂ to HfO₂, which should shift nothing, yet its vacuum step lies 0.26 ± 0.05 V from that of the stack with no layer, for an unknown cause. So the zero of these shifts is unsure by about that much, and those from the blank were mostly more negative than the measured ones. This layer's mean shift is negative from the blank and positive from the stack with no layer, so the calculation doesn't show which way it moves a threshold.", "threshold_shift_of_all_cells_V": {"mean": -0.1, "standard_error": 0.067, "cells": 124, "mean_from_the_stack_with_no_layer": 0.153}, "r2SCAN": {"vacuum_step_hafnia_less_silica_eV": -1.332, "slab_gap_eV": 1.391, "highest_filled_state_shares": {"Si": 0.0, "O": 0.89, "Hf": 0.05, "Ce": 0.06, "Be": 0.0}, "lowest_empty_state_shares": {"Si": 0.0, "O": 0.03, "Hf": 0.0, "Ce": 0.96, "Be": 0.0}, "threshold_shift_V": -0.141, "largest_force_left_eV_per_angstrom": 0.206, "dopants": {"Be": {"effective_coordination_number": 3.38, "oxygen_bond_angstrom": 1.615, "share_of_its_oxygens_on_Si": 0.41, "share_of_its_oxygens_on_Hf": 0.76}, "Ce": {"effective_coordination_number": 3.36, "oxygen_bond_angstrom": 2.121, "share_of_its_oxygens_on_Si": 0.57, "share_of_its_oxygens_on_Hf": 0.57}}, "Si_O_Si_bridges": 41, "oxygens_on_one_Si": 14, "O_O_bonds": 0}, "structure_from_the_learned_potentials": {"cell_angstrom": [10.5, 10.5, 28.0], "elements": "Si Si O O O O O Si O O Si O O O Si O O O Si O O Si Si O O O O Si O O O O Si O Si O Si O Si O O O O O Si O Si Si Si O O Si Si O O O O O O Si O O O O O Si O Si Si O Si O O O O Hf O Hf Hf Hf O O O O O O Hf Hf Hf O O O Hf Hf Hf O O O O O Hf O O O O Hf Hf O O Hf O Hf O O O Hf Hf O O O Hf Hf O O Hf O Hf Hf O Hf O Hf O O O O O O O O O O O O Ce Be O Be Ce O Be O O O Be O O O O O Be Be", "tags": "000111010100000011001001000110110001111011011111100000000101101100010110222122122112112112122112112122221111222212121212121111222122111111112222111111111111111111", "positions_angstrom": [[7.484, 8.54, 6.304], [7.099, 0.85, 6.293], [1.597, 6.34, 5.962], [4.852, 0.587, 12.23], [3.062, 1.008, 17.558], [8.654, 9.868, 11.848], [4.735, 9.194, 8.971], [1.667, 7.809, 11.219], [6.748, 2.186, 5.427], [0.444, 0.479, 10.969], [2.865, 2.581, 6.429], [6.34, 3.605, 7.537], [8.898, 7.745, 6.351], [1.711, 3.65, 5.993], [1.023, 4.974, 6.604], [5.766, 0.5, 7.193], [8.994, 4.955, 12.589], [6.141, 2.535, 11.052], [5.43, 6.338, 6.068], [4.28, 2.982, 5.789], [7.144, 0.23, 13.903], [6.027, 9.98, 8.443], [9.657, 0.68, 8.123], [9.767, 0.63, 13.832], [5.428, 6.012, 7.683], [2.886, 7.628, 7.919], [1.308, 4.886, 8.206], [5.263, 2.913, 17.104], [10.082, 4.95, 10.162], [9.919, 5.189, 6.412], [6.439, 0.244, 9.846], [7.905, 5.806, 15.183], [6.574, 5.019, 8.32], [10.076, 2.051, 8.918], [5.82, 3.424, 5.996], [1.763, 2.657, 10.295], [5.416, 1.107, 10.783], [0.879, 0.539, 16.223], [10.193, 4.422, 11.684], [6.456, 7.503, 5.638], [4.041, 1.307, 9.961], [9.936, 2.721, 11.572], [7.07, 8.876, 7.852], [1.112, 4.511, 12.396], [5.533, 4.049, 10.914], [6.494, 4.866, 9.899], [8.579, 10.053, 13.482], [4.384, 1.433, 13.543], [9.868, 9.763, 10.779], [3.097, 2.569, 8.029], [2.08, 8.963, 5.833], [1.762, 10.338, 6.663], [2.645, 7.499, 6.314], [8.332, 1.097, 7.313], [2.472, 10.2, 8.107], [7.482, 9.965, 5.493], [10.321, 6.966, 8.363], [1.674, 6.459, 10.32], [4.007, 6.961, 5.625], [0.612, 5.857, 9.292], [2.642, 8.797, 10.368], [2.395, 1.121, 5.909], [9.384, 10.004, 9.233], [4.067, 3.905, 10.192], [0.201, 0.15, 6.993], [9.241, 6.435, 7.241], [7.943, 5.784, 7.933], [0.326, 1.972, 10.38], [3.154, 8.936, 8.841], [0.144, 8.392, 11.077], [3.225, 2.651, 9.611], [5.884, 4.93, 5.34], [5.804, 4.262, 20.643], [5.807, 7.762, 20.637], [8.332, 0.769, 20.837], [6.376, 7.611, 18.377], [8.329, 7.767, 20.834], [4.548, 0.762, 22.22], [2.512, 1.571, 15.687], [9.798, 4.264, 22.232], [3.078, 7.759, 20.828], [0.078, 6.167, 14.885], [0.303, 2.883, 14.22], [0.557, 0.775, 20.639], [9.884, 5.123, 18.196], [8.992, 3.541, 16.295], [4.549, 4.26, 22.226], [9.679, 1.696, 15.797], [10.29, 7.886, 18.638], [5.838, 2.514, 22.6], [4.709, 8.625, 17.751], [0.554, 4.262, 20.649], [9.798, 7.765, 22.221], [8.962, 7.463, 15.818], [1.042, 0.548, 18.346], [3.398, 2.508, 22.655], [1.807, 9.192, 18.859], [7.553, 2.539, 18.993], [0.59, 9.517, 22.583], [0.222, 7.889, 16.784], [1.966, 9.513, 21.116], [0.556, 7.761, 20.639], [3.082, 0.765, 20.83], [3.399, 9.51, 22.641], [8.21, 0.453, 16.447], [8.209, 0.64, 18.425], [8.103, 4.214, 18.039], [6.794, 8.158, 16.286], [8.648, 6.02, 22.654], [9.801, 0.766, 22.224], [5.809, 0.772, 20.641], [1.962, 2.512, 21.129], [7.071, 9.516, 18.964], [5.838, 9.513, 22.588], [9.922, 1.777, 17.962], [7.214, 6.015, 21.126], [9.369, 4.608, 14.514], [8.33, 4.266, 20.846], [4.063, 3.186, 16.007], [3.4, 6.015, 22.652], [1.187, 4.425, 18.237], [7.217, 9.517, 21.124], [4.423, 6.394, 14.542], [4.492, 3.25, 18.549], [3.082, 7.337, 17.814], [8.352, 2.637, 13.965], [4.547, 7.76, 22.216], [1.962, 6.01, 21.128], [8.651, 9.516, 22.652], [2.156, 6.62, 14.53], [0.588, 6.017, 22.6], [7.214, 2.516, 21.131], [2.52, 4.622, 14.483], [4.11, 0.416, 14.828], [4.648, 6.142, 18.603], [5.819, 1.406, 17.096], [1.667, 6.274, 19.048], [7.119, 5.733, 19.006], [8.481, 7.491, 17.872], [5.492, 4.803, 12.316], [8.65, 2.515, 22.66], [5.838, 6.014, 22.592], [0.59, 2.512, 22.603], [3.078, 4.261, 20.843], [5.599, 4.907, 14.433], [3.324, 2.189, 18.517], [9.798, 9.848, 18.728], [7.067, 1.8, 13.856], [5.79, 9.934, 16.111], [2.054, 7.55, 12.757], [4.996, 4.716, 19.204], [2.904, 2.172, 13.606], [6.355, 4.074, 16.846], [5.643, 2.422, 13.911], [2.714, 4.226, 15.984], [2.516, 5.417, 16.972], [8.837, 8.705, 14.308], [1.562, 3.192, 16.538], [2.764, 7.836, 15.943], [1.903, 2.546, 19.057], [1.731, 3.625, 13.531], [9.73, 2.117, 13.219]]}, "structure_after_r2SCAN": {"cell_angstrom": [10.5, 10.5, 28.0], "elements": "Si Si O O O O O Si O O Si O O O Si O O O Si O O Si Si O O O O Si O O O O Si O Si O Si O Si O O O O O Si O Si Si Si O O Si Si O O O O O O Si O O O O O Si O Si Si O Si O O O O Hf O Hf Hf Hf O O O O O O Hf Hf Hf O O O Hf Hf Hf O O O O O Hf O O O O Hf Hf O O Hf O Hf O O O Hf Hf O O O Hf Hf O O Hf O Hf Hf O Hf O Hf O O O O O O O O O O O O Ce Be O Be Ce O Be O O O Be O O O O O Be Be", "tags": "000111010100000011001001000110110001111011011111100000000101101100010110222122122112112112122112112122221111222212121212121111222122111111112222111111111111111111", "positions_angstrom": [[7.484, 8.54, 6.304], [7.099, 0.85, 6.293], [1.597, 6.34, 5.962], [5.134, 0.657, 12.228], [3.377, 1.391, 17.352], [8.72, 10.002, 11.813], [4.735, 9.194, 8.971], [1.686, 7.811, 11.249], [6.748, 2.186, 5.427], [0.526, 0.518, 10.916], [2.865, 2.581, 6.429], [6.34, 3.605, 7.537], [8.898, 7.745, 6.351], [1.711, 3.65, 5.993], [1.023, 4.974, 6.604], [5.766, 0.5, 7.193], [8.691, 4.957, 12.542], [6.168, 2.642, 10.94], [5.43, 6.338, 6.068], [4.28, 2.982, 5.789], [7.389, 0.391, 13.94], [6.027, 9.98, 8.443], [9.657, 0.68, 8.123], [10.023, 0.675, 13.764], [5.428, 6.012, 7.683], [2.886, 7.628, 7.919], [1.308, 4.886, 8.206], [5.555, 3.243, 16.866], [9.99, 4.962, 10.108], [9.919, 5.189, 6.412], [6.475, 0.294, 9.792], [8.222, 5.984, 15.111], [6.574, 5.019, 8.32], [10.076, 2.051, 8.918], [5.82, 3.424, 5.996], [1.772, 2.753, 10.301], [5.494, 1.181, 10.734], [1.22, 0.792, 16.102], [9.902, 4.462, 11.624], [6.456, 7.503, 5.638], [4.044, 1.355, 10.032], [9.953, 2.747, 11.554], [7.07, 8.876, 7.852], [0.684, 4.721, 12.57], [5.51, 4.133, 10.855], [6.512, 4.956, 9.898], [8.775, 10.171, 13.444], [4.718, 1.64, 13.459], [9.934, 9.805, 10.762], [3.097, 2.569, 8.029], [2.08, 8.963, 5.833], [1.762, 10.338, 6.663], [2.645, 7.499, 6.314], [8.332, 1.097, 7.313], [2.472, 10.2, 8.107], [7.482, 9.965, 5.493], [10.321, 6.966, 8.363], [1.612, 6.43, 10.381], [4.007, 6.961, 5.625], [0.595, 5.854, 9.293], [2.644, 8.77, 10.357], [2.395, 1.121, 5.909], [9.422, 9.995, 9.224], [4.066, 3.976, 10.108], [0.201, 0.15, 6.993], [9.241, 6.435, 7.241], [7.943, 5.784, 7.933], [0.357, 2.013, 10.354], [3.154, 8.936, 8.841], [0.172, 8.428, 11.126], [3.236, 2.685, 9.605], [5.884, 4.93, 5.34], [6.166, 4.547, 20.517], [6.169, 8.048, 20.51], [8.694, 1.054, 20.711], [6.698, 7.902, 18.244], [8.691, 8.052, 20.708], [4.91, 1.047, 22.094], [2.731, 1.945, 15.438], [10.16, 4.55, 22.106], [3.44, 8.044, 20.701], [0.29, 6.402, 14.851], [0.736, 2.841, 14.176], [0.919, 1.06, 20.513], [10.208, 5.389, 18.101], [9.439, 3.784, 16.163], [4.911, 4.545, 22.1], [9.969, 1.848, 15.724], [10.638, 8.124, 18.522], [6.2, 2.799, 22.474], [5.062, 9.05, 17.715], [0.915, 4.548, 20.523], [10.16, 8.051, 22.095], [9.262, 7.636, 15.75], [1.465, 0.844, 18.196], [3.76, 2.793, 22.529], [2.231, 9.464, 18.704], [7.939, 2.815, 18.84], [0.951, 9.802, 22.457], [0.58, 8.123, 16.665], [2.328, 9.798, 20.99], [0.918, 8.046, 20.512], [3.444, 1.05, 20.704], [3.761, 9.795, 22.515], [8.505, 0.654, 16.418], [8.63, 0.873, 18.381], [8.441, 4.449, 17.831], [7.078, 8.39, 16.233], [9.01, 6.306, 22.528], [10.163, 1.051, 22.098], [6.17, 1.058, 20.515], [2.324, 2.798, 21.003], [7.452, 9.784, 18.863], [6.199, 9.798, 22.462], [10.298, 2.008, 17.839], [7.576, 6.3, 20.999], [9.673, 4.807, 14.373], [8.691, 4.551, 20.72], [4.388, 3.601, 15.754], [3.761, 6.3, 22.526], [1.533, 4.759, 18.095], [7.578, 9.802, 20.998], [4.648, 6.471, 14.569], [4.851, 3.618, 18.315], [3.408, 7.772, 17.691], [8.726, 2.726, 13.998], [4.908, 8.045, 22.089], [2.323, 6.295, 21.002], [9.012, 9.801, 22.526], [2.398, 6.904, 14.643], [0.95, 6.302, 22.474], [7.576, 2.801, 21.005], [2.59, 4.88, 14.297], [4.386, 0.708, 14.784], [4.972, 6.53, 18.378], [6.083, 1.724, 16.844], [2.043, 6.574, 18.905], [7.285, 5.889, 18.813], [8.819, 7.685, 17.812], [5.39, 4.898, 12.24], [9.012, 2.8, 22.533], [6.199, 6.299, 22.466], [0.952, 2.797, 22.477], [3.44, 4.546, 20.717], [5.975, 5.132, 14.254], [3.655, 2.578, 18.3], [10.212, 10.086, 18.621], [7.391, 1.958, 13.865], [6.011, 10.211, 16.048], [2.152, 7.613, 12.769], [5.64, 5.173, 18.954], [3.28, 2.412, 13.408], [6.74, 4.307, 16.6], [6.003, 2.611, 13.802], [3.008, 4.574, 15.787], [2.725, 5.869, 16.671], [9.034, 8.796, 14.203], [1.942, 3.54, 16.458], [3.222, 8.309, 15.822], [2.262, 2.873, 18.929], [1.747, 3.921, 13.45], [10.04, 2.149, 13.199]]}, "run_times": ["melt and quench of 2 cells with the learned potential PET-MAD, 64 runs (162 atoms): 1,854 to 4,591 s each on 4 vCPUs (AMD EPYC, Intel Xeon).", "r²SCAN relaxation, 128 runs (162 atoms): 320 to 6,192 s each on 16 vCPUs (AMD EPYC, Intel Xeon).", "HSE06 single point, 4 runs (162 atoms): 455 to 1,738 s each on 16 vCPUs (AMD EPYC, Intel Xeon)."]}